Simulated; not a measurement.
{"formula": "YV6Ge6", "space_group": "Immm", "property": "optical response and colour of a metal", "method": {"name": "r²SCAN", "program": "dft", "known_error": "In our tests on 21 metals, its reflectance near 633 nm missed the measured one by 4 percentage points in the median, but by 19 to 28 in copper, TiN and AuAl₂, and in an earlier test by 38 in VN."}, "notes": ["The spectrum is that of independent particles, without local fields or spin–orbit coupling. The free electrons' damping isn't calculated, but taken as 0.1 eV. The transitions between bands are smeared by 0.1 eV, and their lifetimes, which would smooth peaks and dips, are left out.", "A reflectance is a flat surface's at normal incidence, and the colour is that of its mirror reflection in daylight. They and ε are means over polarisations. The film is free-standing and has that mean ε, and the sunlight is AM1.5G. The sphere is far smaller than the wavelength, and a value for a range is a mean over photon energy.", "The lowest plasmon is taken as the first energy at which ε₁ rises through zero with an ε₂ under 2, or under 5 if that zero is sharp. The strongest peak of energy loss can lie far higher. Over 8 eV ε₁ often grazes zero, so the plasmon can be many eV wide, and another zero could have counted. Its energy hasn't been tested against measurement."], "structure": {"cell": {"a": 5.228, "b": 8.422, "c": 9.05}, "sites": [["Y", "2a", 0, 0, 0], ["V", "4h", 0, 0.2459, 0.5], ["V", "8k", 0.25, 0.25, 0.25], ["Ge", "4g", 0, 0.3425, 0], ["Ge", "4i", 0, 0, 0.3333], ["Ge", "4j", 0.5, 0, 0.1646]], "relaxed_in": "r²SCAN", "starting_structure": "a calculated one from the Alexandria database"}, "values": {"unscreened_plasma_energy_of_free_electrons_eV": 2.43, "least_unscreened_plasma_energy_over_polarisations_eV": 1.93, "polarisation_of_plasmon_and_onset": "along a", "lowest_plasmon_eV": 18.9, "interband_onset_eV": null, "reflectance_percent": {"450 nm": 43, "550 nm": 45, "633 nm": 47, "650 nm": 48}, "permittivity_at_633_nm": {"ε1": 3.6, "ε2": 16}, "interband_ε2": {"0.5 eV": 57, "0.75 eV": 50, "1 eV": 45, "1.25 eV": 33, "1.5 eV": 23, "2 eV": 16, "3 eV": 15, "5 eV": 16}, "colour_CIELAB": {"L*": 73, "a*": 1, "b*": 2, "C*": 2}, "sunlight_absorbed_by_an_opaque_piece_percent": 47, "daylight_through_a_10_nm_film_percent": 28, "width_of_hyperbolic_range_eV": 0.0, "absorption_of_a_small_sphere_in_water_um2_per_um3": {"400 to 700 nm": 13, "700 to 1350 nm": 5.1}, "mean_interband_ε2_from_800_to_2500_nm": 41}, "ground_state": {"method": "r²SCAN", "program": "dft", "energy_above_hull_meV_per_atom": 7, "magnetic_order": "none"}, "notes_on_the_results": {"notes": ["The free electrons' plasma energy is 2.43 eV (2.8 along a, 1.9 along b and 2.5 along c). The plasmon is given for light polarised along a, where the crystal conducts best. That polarisation's ε₁ first rises through zero at 0.31 eV, but with an ε₂ of 78 that is too damped to count as a plasmon. The lowest zero that is sharp, or has little loss, is the plasmon at 18.90 eV.", "Up to 8 eV, the mean ε₂ of the transitions between bands has a local peak of 17 at 4.1 eV. For light polarised along a, the ε₂ of the transitions between bands is already over 1 at 0.3 eV, the lowest energy that is looked at, so no onset is given. A clear window, in which it stays under 1 just above the plasmon, is looked for only where the plasmon lies under 5 eV.", "At 633 nm, depending on the polarisation, it reflects 46% along a, 49% along b and 46% along c, a contrast of 3 points.", "The absorption of a small sphere of it in water has no strong, clear peak between 0.5 and 5 eV, but rises to 34 μm² per μm³ by 5 eV. The sphere's plasmon needs ε₁ near −3.5 and a small ε₂.", "From 0.93 eV to 1.75 eV, ε₁ is negative for one polarisation and positive for another, and that is the widest of several such stretches. But to count as hyperbolic it has to be larger in size than ε₂ in both, and no such range is 0.05 eV wide. Within that stretch it comes nearest at 1.45 eV, where ε is −3.1 + 25i along a, 3.3 + 25i along b and 1.6 + 23i along c.", "The remaining notes are on the crystal's structure and ground state.", "Another structure of this formula, one built by analogy with a form of YMn₆Ge₆, in space group P6/mmm, lies 7 meV per atom below the crystal."]}, "run_times": {"this_property": ["r²SCAN single point with independent-particle optics (13 atoms, 320 k-points, 80-point k-mesh for the optics, 183 bands, k·p interpolation between the k-points): 1.8 min on 4 vCPUs (AMD EPYC)."]}}